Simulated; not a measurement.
{"formula": "Ba2Zn17", "space_group": "R-3m", "property": "plasma frequency and Fermi velocity", "method": {"name": "r²SCAN", "program": "The DFT code and BoltzTraP2 26.3.1", "known_error": "In our tests on 28 metals, its plasma frequencies missed the measured ones by 13% in the median and were mostly too high, most of all in the magnets Fe and FeSn, at 1.7 and 2.6 times the measured."}, "notes": ["BoltzTraP2 interpolated the bands from 1353 irreducible k-points. The sums over the Fermi surface are at 300 K, without spin–orbit coupling. The plasma frequency is Drude's, unscreened. All electrons are taken to have one mean free path λ, which isn't calculated. Correlations that make electrons heavier are left out."], "structure": {"cell": {"a": 9.239, "c": 13.473}, "sites": [["Ba", "6c", 0, 0, 0.3417], ["Zn", "6c", 0, 0, 0.0971], ["Zn", "9d", 0.5, 0, 0.5], ["Zn", "18f", 0.2808, 0, 0], ["Zn", "18h", 0.1643, 0.8357, 0.1742]], "relaxed_in": "r²SCAN", "starting_structure": "a calculated one from the Alexandria database"}, "values": {"plasma_frequency_eV": 3.59, "rms_fermi_velocity_1e5_m_per_s": 5.12, "resistivity_times_mean_free_path_1e-16_ohm_m2": 21.4, "lowest_plasma_frequency_eV": 3.57, "highest_plasma_frequency_eV": 3.62, "resistivity_times_mean_free_path_along_best_axis_1e-16_ohm_m2": 20.8, "resistivity_times_mean_free_path_along_worst_axis_1e-16_ohm_m2": 21.7}, "ground_state": {"method": "r²SCAN", "program": "dft", "energy_above_hull_meV_per_atom": 75, "magnetic_order": "none"}, "notes_on_the_results": {"notes": ["The plasma frequency is 3.57 eV in the ab plane and 3.62 along c, with a root mean square of 3.59. On their own k-mesh, these sums have 0.33 states per eV and atom at the Fermi level.", "The resistivity times λ is 21.7 × 10⁻¹⁶ Ω m² in the ab plane and 20.8 along c, with a harmonic mean of 21.4."]}, "run_times": {"this_property": ["r²SCAN single point with band energies, 9 runs (19 atoms, 175 k-points): from 11 s (bands at 81 k-points) to 2.4 min (bands at 568 k-points) on 16 vCPUs, summing to 11 min.", "BoltzTraP2, band interpolation and Boltzmann transport, 5 runs (19 atoms): from 2 s (6 bands, 35 irreducible k-points) to 13 s (6 bands, 1,353 irreducible k-points) on 4 vCPUs (AMD EPYC), summing to 27 s.", "Together these used 3.0 vCPU-hours."]}}